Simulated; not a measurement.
{"film": "Ru", "face": "Ru(10-15)", "precursor": "Ru(dmbd)(CO)3", "co_reactants": ["N2H4"], "abbreviations": {"dmbd": "2,3-dimethylbutadiene, C6H10"}, "about": "A calculated cycle of thermal atomic layer deposition (ALD), in growth on one face of the film itself, so it says nothing of nucleation on another material. Its values are calculated, and use a measurement only where they say so. The precursor and the process may never have been tried, and volatility wasn't calculated. * marks an adsorbed species, (g) a gas and (s) a solid. Formulas show which atoms are joined, and no multiple bonds.", "caveat": "In rev-vdW-DF2's tests of this slab with Cl, CO and an adatom, a finer k-mesh than the energies' moved an energy of adsorption by up to 0.01 eV (0.6%), a wider cell (where the site was the same) by 0.01 eV (0.6%), and more held layers by 0.13 eV (7.0%), where the percentages are of those energies' mean size.", "series": ["Thermal ALD on Ru(10-15) with N2H4, in which the metal's precursor changes", "Thermal ALD on Ru(10-15) from Ru(dmbd)(CO)3, in which the co-reactant changes", "Thermal ALD from Ru(dmbd)(CO)3 and N2H4, in which the film or its face changes"], "conditions": "Ru(dmbd)(CO)3 at 10 Pa for 2 s, then N2H4 at 100 Pa for 10 s, each followed by 5 s in vacuum.", "method": {"slab": "The slab was cut from the crystal at rev-vdW-DF2's lattice (a = 2.711, c = 4.276 Å), and is 7.2 Å thick, with its lowest 50% of atoms held. It has narrow (0001) terraces, between steps of both close-packed sorts.", "dft": "Plane-wave PAW DFT in our DFT code. Each adsorbed fragment and each step was calculated alone on a slab about 11 to 14 Å wide. Learned potentials proposed poses and paths, and rev-vdW-DF2 gave the structures and the adsorbates' harmonic vibrations. r²SCAN+rVV10, optB88-vdW and RPBE are single points on those. optB88-vdW is close kin to rev-vdW-DF2, so their agreement shows little. RPBE has no dispersion, and can leave a molecule unbound on those structures, which acts as a false barrier to its landing, so its kinetics means little for bulky precursors.", "network": "The steps were listed by rule: the loss of each ligand, the scissions of small fragments, chosen transfers of H and of ligands, and the ways to volatile products. A step outside that list may be faster. A metal complex or silane that any of our cycles doses is taken only in the pose in which it lands, even where a step makes it on the face. Some have a form that is lower by 0.2 to about 2 eV, so such a step can be far too slow. A larger ligand breaks down only by the one or two routes that a rough search with the learned potential PET-MAD found easiest, and takes H in one order. That choice matters: for one Ru precursor, adding other cycles' carbon fragments cut the growth 7 to 600 times, and the precursor's own deposition thousands of times.", "rates": "Harmonic transition-state theory, on the adsorbates' own modes less a saddle's lowest, with those under 50 cm⁻¹ raised to that, and ideal gases with their full entropy. There's no tunnelling, and equivalent paths count once. Diffusion and a molecule's landing in its adsorbed state are assumed to have no barrier. An atom joins or leaves a solid, with no barrier, as a bare adatom. On a flat face a lone one usually lies well above the solid, so the last ligand may leave more easily at a real step or island. A metal atom can also do so with one of the face's O, as at a kink, and in a further run with one halogen. Either can give etching, which may or may not be real. Where DFT's layers of a compound film's own elements, or of Al or Zn, gather into islands, atoms also pass straight between those and the solids, which can speed etching as well as growth, though a step's values are a lone adatom's. Other atoms first have to leave theirs.", "simulation": "Our own mean-field rate equations, with 15 sites a nm² and nothing fitted to measurements, ran from the clean face for up to 100 cycles. Residues can go on building up for thousands, so even a growth that isn't marked as still changing may later fall, or stop. By-products never return, one with a metal, Si or B but no C or H leaves no faster than its vapour pressure in that functional allows (where it isn't also a reactant, and the calculated solids and 100 Pa of O2 can make it up; RPBE's is often many powers of ten above the others', and can give false etching), and the face keeps its structure. In a cycle, residues stay on top and block the face, and a solid that their chemical potentials favour is only noted. The precursor was also run by itself, on the steps that all its cycles on this face share, and once more with its metal's carbides, nitrides, oxides and phosphides free to grow and one atomic layer of the film within reach. Any carbon of its own can also become graphite, with no barrier, in a third such run, and in no other. In those three its own O, and its N except on a nitride, are crowded as its other fragments are. No other solid has a surface of its own, so the model can miss the growth of an oxide that ends a real window. The cycles ended sooner only where they repeated exactly, or were very slow to integrate. Any others are marked as still changing if their deposit varied by over 5% plus 0.005 atoms a nm² in the last 30, unless they swing. A swing's mean can depend on the time steps. Bare foreign adatoms that are under 1e-20 a site name no solid, unless the face also holds islands of them, or bare carbon chains.", "crowding": "A fragment's binding weakens as in DFT's layers of it, or of one with the same two or more atoms other than H, and steeply beyond the densest, which a small cell can make too sharp for a large ligand. Any other, and NH3, is raised by the layer's spreading pressure times its van der Waals footprint, and if it's volatile by at most its binding. Any attraction in DFT's layers is left out, unless single atoms gather into islands. A gas with a calculated vapour pressure counts as volatile above 1e-4 Pa, a sharp switch that can itself start or stop the growth. Only this cycle's own layers lend their curves, so another cycle on this face may crowd the same fragment differently. A molecule that may lie on top of the layer takes almost no room, so one that evaporates slowly can pile up past a layer. A metal complex's saddle is raised as its reactants are, and any other by the mean of its two sides. There are no hydrogen bonds between unlike species, so NH3 and H2O are hindered too much. In 5678 of our rev-vdW-DF2 calculations of a fragment or a saddle in a layer of another, made after this rule was chosen, the mean rise was 0.52 eV, and 0.80 eV by this rule, whose mean error was 0.50 eV (77% of the rises' mean size). 40% of those layers were of O, CO, Cl or F, and 75% on pure metals. A full layer can jam, since a step's products need their whole size in it, which can give a false lack of growth. Growth can be very sensitive to those sizes: making one residue 7% smaller cut one cycle's a hundredfold, and giving fragments that differ only in H their own sizes, in place of one, moved some onsets by over 200 K, in several functionals alike. The model also assumes that H crowds only H, that bare metal atoms crowd only each other, that a co-reactant's own O, N, halogen, Si, B, Al or Zn species crowd only each other (but for O beside a halide or oxide precursor), and that all the rest crowd each other. In DFT's layers those groups do crowd each other. The assumption stands in for a real layer's defects and for reactions on top of it, so the groups' amounts can add up to more than a real face holds. One further run has a single group. Where a layer was calculated in two cells, and its lone fragment binds more strongly in the wider one than in the narrower, that gain is left out, as is any smaller repulsion."}, "checks_against_measurements": ["This model missed our pass mark against published processes (70% of each outcome right, and temperatures within 50 K, better than guessing their median and 75% in order). So did an earlier version, whose cases guided its changes. It ran at its own doses, on flat faces, and is fitted to no case, but wasn't built blind to any. Growth counted, self-limited or not, at any temperature that the paper tried, unless one foreign solid stayed favoured. The figures are rev-vdW-DF2's. Its new cases are too few for a pass. Of 6 processes that grew the metal, it grew it in 3, but all of those are just old cases with one more dose. In 6 that grew an oxide or a nitride, it grew no metal, but nothing else either. For 7 precursors, its temperatures of decomposition were a mean 219 K from the published ones (42% of the absolute temperature; +162 K with its sign), or 120 K (23%; +40 K) if their carbon can become graphite, against 85 K for guessing their median. Many of the published ones are only upper bounds, and one is disputed. On the old cases, which are no test of the changes, it grew the metal in 19 of the 24 that did (RPBE in 4, and rev-vdW-DF2 in 2 if every adsorbate crowds every other), and wrongly in 3 of the 11 that didn't. It was off by 78 K (16%; +58 K) in 18 lowest reported temperatures of growth, against 47 K for guessing, and by 267 K (50%; +255 K) in 8 of decomposition, or 126 K (24%; +37 K) with graphite, against 86 K. Temperatures outside 50 to 650 °C count as those ends, and without graphite 9 of the 15 precursors didn't decompose below 650 °C. Most of the processes that grew the metal burn the ligands of Ru, Rh or Ir, and none confirms the model's growth from a chloride, or of a silicide or an aluminide.", "Against the tabulated enthalpies of 26 whole reactions of 12 precursors (halides, carbonyls and RuO₄), for each molecule of precursor, the mean absolute error was 1.57 eV (47% of the mean size) in rev-vdW-DF2, 1.59 (47%) in r²SCAN+rVV10, 1.94 (57%) in optB88-vdW and 1.76 (52%) in RPBE. Every one was too far uphill in every method, so the methods' spread doesn't show this error. VASP repeated three of them in all but RPBE, and was a further 0.05 to 0.36 eV uphill (2% to 13% of the error). In rev-vdW-DF2, 93 differences between them of over 0.3 eV (5.1 on average) were 15% off, and 95% had the right sign. So rev-vdW-DF2 missed our pass mark (0.5 eV and 15%). For 3 that burn two precursors' ligands, the mean absolute error was 5.53 eV (8.9% of the mean size) in rev-vdW-DF2, 4.46 (7.1%) in r²SCAN+rVV10, 5.67 (9.1%) in optB88-vdW and 4.88 (7.8%) in RPBE. So rev-vdW-DF2 missed our pass mark (the same).", "Against 15 barriers of small molecules on Ru, Rh, Ir and NiAl, derived from measurements (three are those of functionals that match molecular beams, one of them RPBE), the mean absolute error was 0.41 eV (46% of the mean size) in rev-vdW-DF2, 0.50 (55%) in r²SCAN+rVV10, 0.35 (39%) in optB88-vdW and 0.16 (18%) in RPBE. On average rev-vdW-DF2 put the 7 from the gas 0.56 eV (77%) too low, the 5 splittings on the surface 0.29 eV (31%) too low and the 3 recombinations 0.28 eV (22%) too high. In rev-vdW-DF2, 29 differences between them of over 0.2 eV (0.87 on average) were 58% off, and 86% had the right sign. So rev-vdW-DF2 missed our pass mark (0.2 eV and 25%, with differences under 50% off and 85% right in sign). RPBE met it. Trends between faces are barely tested. No measured case had a halogen, a precursor or a large ligand, or was on Mo or a silicide.", "Against 9 binding energies of H, O and small molecules on Ru, Rh and Ir, derived from measurements, the mean absolute error was 0.33 eV (29% of the mean size) in rev-vdW-DF2, 0.49 (43%) in r²SCAN+rVV10, 0.33 (29%) in optB88-vdW and 0.29 (25%) in RPBE. In rev-vdW-DF2, all of them were too strong. RPBE's error is mostly that of NH₃ and two alkanes, which it binds too weakly or not at all. In rev-vdW-DF2, 7 differences between them of over 0.2 eV (0.61 on average) were 25% off, and 100% had the right sign. So rev-vdW-DF2 missed our pass mark (0.2 eV and 25%, with differences under 50% off and 85% right in sign). Trends between faces are barely tested. No measured case had a halogen, a precursor or a large ligand, or was on Mo or a compound."], "this_network": {"fragments": 80, "steps": {"with a saddle": 116, "with no saddle on their lowest proposed path": 2, "with an estimated top": 1}, "layers": 17}, "how_steps_are_given": "Each functional's list is the reaction energy and the barrier (electronic, in eV), and log10 of the rate constant per second at 200, 300 and 400 °C. All are for the bare face, and count from reactants that lie apart, so crowding changes them. A rate is the constant times each reactant's coverage, and a landing's is for one site at its dose's pressure. The bonds and the prefactor are rev-vdW-DF2's, and the prefactor goes with the electronic barrier at 300 °C. The lists of fastest steps rank only scissions, chosen transfers and desorption, and not additions or most other reverse steps, which may be faster.", "cycle": {"simulation": "rev-vdW-DF2's at 400 °C", "outcome": "self-limited growth, with solid C favoured", "its last cycle's balance for each Ru atom, to two figures, without traces but with side reactions, which an endless supply of gas can make huge": "Ru(dmbd)(CO)3(g) + 7.6e+07 N2H4(g) → Ru(s) + 0.091 dmbd(g) + 0.62 C2H4(g) + 0.22 NHNH(g) + 4.2 HCN(g) + 3 CO(g) + 1.5e+08 H2(g) + 7.6e+07 N2(g) + 400000 NH3(g)", "route": "One closed route along that cycle's net flows, for one unit of Ru. Others run beside it, so its net reaction needn't be the balance.", "net": {"reaction": "Ru(dmbd)(CO)3(g) + 3 N2H4(g) → Ru(s) + 6 HCN(g) + 3 CO(g) + 8 H2(g)", "electronic energy, and free energy at 200, 300 and 400 °C with each gas at 1 bar, in eV": {"rev-vdW-DF2": [10.63, -0.28, -2.08, -3.89], "r²SCAN+rVV10": [11.93, 1.02, -0.77, -2.59], "optB88-vdW": [9.96, -0.95, -2.74, -4.56], "RPBE": [9.13, -1.78, -3.58, -5.39]}, "agreement": "The functionals agree on the sign at 300 °C, where they differ by up to 2.81 eV, or 123% of its mean size.", "by_other_methods": {"about": "Enthalpy at 298 K, partly from measurement. The gases and the solid's free atoms are in each method, in Gaussians, with rev-vdW-DF2's vibrations. The atoms condense by their elements' measured enthalpies of sublimation (CRC Handbook, 2000), and a compound forms from its elements in rev-vdW-DF2. It has no spin–orbit coupling, whose lowering of a heavy atom would put deposition further downhill. No rate or simulation uses it. Against the tabulated enthalpies of 12 reductions of gaseous halides and oxides by H₂, the mean absolute error was 0.46 eV (20% of the mean size) in ωB97M-V, 0.55 (23%) in ωB97M(2) and 0.35 (15%) in CCSD(T). So ωB97M-V missed our pass mark (0.5 eV and 15%). On the 26 reactions by which the slabs' methods were checked, the mean absolute error was 0.72 eV (21% of the mean size) in ωB97M-V, 0.85 (25%) in ωB97M(2) and 0.32 (9.4%) in CCSD(T). On the 3 that burn ligands, the mean absolute error was 1.68 eV (2.7% of the mean size) in ωB97M-V, 1.68 (2.7%) in ωB97M(2) and 0.32 (2.1%) in CCSD(T) (on the 1 that gave a value). No scored case had Rh or Ir.", "enthalpy_at_25_°C_eV": {"CCSD(T)": 6.53, "ωB97M-V": 7.0, "ωB97M(2)": 7.32}}}, "doses": [{"dose": "Ru(dmbd)(CO)3", "sum": "Ru(dmbd)(CO)3(g) → Ru(s) + 3 CO(g) + 5 H2(g) + 3 C2*", "steps": [{"step": "Ru(dmbd)(CO)3(g) → Ru(dmbd)(CO)3*", "rev-vdW-DF2": [-4.85, 0.0, 3.7, 3.7, 3.6], "r²SCAN+rVV10": [-5.6, 0.0, 3.7, 3.7, 3.6], "optB88-vdW": [-4.67, 0.0, 3.7, 3.7, 3.6], "RPBE": [-1.89, 0.0, 3.7, 3.7, 3.6]}, {"step": "Ru(dmbd)(CO)3* → Ru(dmbd)(CO)2* + CO*", "rev-vdW-DF2": [-1.1, 0.03, 12.4, 12.3, 12.3], "r²SCAN+rVV10": [-1.21, 0.0, 13.0, 12.9, 12.8], "optB88-vdW": [-1.04, 0.09, 11.7, 11.7, 11.8], "RPBE": [-1.01, 0.25, 10.0, 10.4, 10.6], "bonds_at_the_saddle": "Ru–O 2.57 Å", "log10_prefactor": 12.6}, {"step": "Ru(dmbd)(CO)2* → Ru(dmbd)(CO)* + CO*", "note": "Its lowest proposed path had no saddle. Any further barrier is the height of a pose on that path over the lowest one.", "rev-vdW-DF2": [-0.12, 0.0, 12.9, 12.9, 12.9], "r²SCAN+rVV10": [-0.16, 0.04, 12.4, 12.5, 12.6], "optB88-vdW": [-0.01, 0.0, 12.3, 12.3, 12.4], "RPBE": [0.04, 0.04, 11.8, 11.9, 12.0], "log10_prefactor": 12.9}, {"step": "Ru(dmbd)(CO)* → Ru(dmbd)* + CO*", "rev-vdW-DF2": [-0.14, 0.27, 10.6, 11.1, 11.5], "r²SCAN+rVV10": [-0.17, 0.29, 10.4, 11.0, 11.4], "optB88-vdW": [-0.08, 0.25, 10.8, 11.3, 11.7], "RPBE": [0.06, 0.16, 11.8, 12.1, 12.4], "bonds_at_the_saddle": "Ru–C 2.84 Å", "log10_prefactor": 13.5}, {"step": "Ru(dmbd)* → Ru(CH3C(CH2)C(CH2)CH2)* + H*", "rev-vdW-DF2": [-0.6, 0.38, 10.0, 10.5, 10.9], "r²SCAN+rVV10": [-0.65, 0.41, 9.7, 10.3, 10.7], "optB88-vdW": [-0.56, 0.49, 8.9, 9.6, 10.1], "RPBE": [-0.5, 0.44, 9.4, 10.0, 10.5], "bonds_at_the_saddle": "C–H 1.57 Å", "log10_prefactor": 13.9}, {"step": "Ru(CH3C(CH2)C(CH2)CH2)* → Ru* + CH3C(CH2)C(CH2)CH2*", "rev-vdW-DF2": [0.2, 0.78, 5.5, 6.9, 7.9], "r²SCAN+rVV10": [0.2, 0.82, 5.1, 6.6, 7.6], "optB88-vdW": [0.23, 0.85, 4.8, 6.3, 7.4], "RPBE": [0.23, 0.9, 4.3, 5.9, 7.0], "bonds_at_the_saddle": "Ru–C 3.06 Å", "log10_prefactor": 13.8}, {"step": "CH3C(CH2)C(CH2)CH2* → CH3C(CH)C(CH2)CH2* + H*", "rev-vdW-DF2": [-0.15, 0.59, 7.8, 8.7, 9.3], "r²SCAN+rVV10": [-0.16, 0.67, 7.0, 8.0, 8.8], "optB88-vdW": [-0.08, 0.63, 7.3, 8.3, 9.0], "RPBE": [-0.06, 0.72, 6.4, 7.6, 8.4], "bonds_at_the_saddle": "C–H 1.62 Å", "log10_prefactor": 13.9}, {"step": "CH3C(CH)C(CH2)CH2* → CH3C(C)C(CH2)CH2* + H*", "rev-vdW-DF2": [-0.64, 0.16, 12.6, 12.8, 12.9], "r²SCAN+rVV10": [-0.74, 0.11, 13.0, 13.1, 13.1], "optB88-vdW": [-0.61, 0.23, 11.9, 12.2, 12.3], "RPBE": [-0.49, 0.33, 10.8, 11.3, 11.6], "bonds_at_the_saddle": "C–H 1.42 Å", "log10_prefactor": 14.2}, {"step": "CH3C(C)C(CH2)CH2* → CH3C(C)C(CH)CH2* + H*", "rev-vdW-DF2": [0.21, 1.02, 3.3, 5.0, 6.2], "r²SCAN+rVV10": [0.15, 1.09, 2.6, 4.4, 5.7], "optB88-vdW": [0.42, 1.1, 2.5, 4.4, 5.7], "RPBE": [0.33, 1.04, 3.1, 4.8, 6.1], "bonds_at_the_saddle": "C–H 1.64 Å", "log10_prefactor": 14.0}, {"step": "CH3C(C)C(CH)CH2* → CH3C(C)C(C)CH2* + H*", "rev-vdW-DF2": [-0.82, 0.01, 13.0, 13.1, 13.1], "r²SCAN+rVV10": [-0.87, 0.01, 13.0, 13.1, 13.1], "optB88-vdW": [-0.86, 0.01, 13.0, 13.1, 13.1], "RPBE": [-0.84, 0.01, 13.0, 13.1, 13.1], "bonds_at_the_saddle": "C–H 1.41 Å", "log10_prefactor": 13.1}, {"step": "CH3C(C)C(C)CH2* → CH2C(C)C(C)CH2* + H*", "rev-vdW-DF2": [-0.15, 0.79, 5.8, 7.1, 7.9], "r²SCAN+rVV10": [-0.23, 0.79, 5.7, 7.0, 7.8], "optB88-vdW": [-0.09, 0.86, 5.0, 6.4, 7.3], "RPBE": [0.11, 1.03, 3.3, 4.9, 6.1], "bonds_at_the_saddle": "C–H 1.55 Å", "log10_prefactor": 14.0}, {"step": "CH2C(C)C(C)CH2* → 2 CH2CC*", "rev-vdW-DF2": [-0.51, 0.89, 4.3, 5.9, 7.0], "r²SCAN+rVV10": [-0.59, 0.98, 3.3, 5.1, 6.4], "optB88-vdW": [-0.54, 0.87, 4.5, 6.1, 7.2], "RPBE": [-0.68, 0.81, 5.1, 6.6, 7.6], "bonds_at_the_saddle": "C–C 1.98 Å", "log10_prefactor": 13.7}, {"step": "CH2CC* → CHCC* + H*", "times": "2", "rev-vdW-DF2": [0.16, 0.85, 5.6, 7.0, 8.0], "r²SCAN+rVV10": [0.1, 0.86, 5.6, 7.0, 8.0], "optB88-vdW": [0.21, 0.94, 4.7, 6.3, 7.4], "RPBE": [0.24, 0.93, 4.9, 6.4, 7.5], "bonds_at_the_saddle": "C–H 1.56 Å", "log10_prefactor": 14.5}, {"step": "CHCC* → C2* + CH*", "times": "2", "rev-vdW-DF2": [-0.59, 1.07, 2.0, 3.9, 5.2], "r²SCAN+rVV10": [-0.72, 1.1, 1.6, 3.6, 5.0], "optB88-vdW": [-0.48, 1.13, 1.3, 3.3, 4.8], "RPBE": [-0.44, 1.18, 0.7, 2.9, 4.4], "bonds_at_the_saddle": "C–C 2.01 Å", "log10_prefactor": 13.3}, {"step": "CO* → CO(g)", "times": "3", "rev-vdW-DF2": [2.17, 2.17, -6.0, -2.1, 0.7], "r²SCAN+rVV10": [2.4, 2.4, -8.5, -4.1, -1.1], "optB88-vdW": [2.03, 2.03, -4.6, -0.9, 1.7], "RPBE": [1.42, 1.42, 2.0, 4.5, 6.3], "log10_prefactor": 17.0}, {"step": "CH* → C* + H*", "times": "2", "rev-vdW-DF2": [-0.01, 0.87, 5.1, 6.5, 7.5], "r²SCAN+rVV10": [-0.07, 0.88, 5.0, 6.5, 7.5], "optB88-vdW": [0.03, 0.93, 4.4, 6.0, 7.1], "RPBE": [0.01, 0.92, 4.6, 6.1, 7.2], "bonds_at_the_saddle": "C–H 1.57 Å", "log10_prefactor": 14.2}, {"step": "2 C* → C2*", "rev-vdW-DF2": [-0.15, 1.61, -4.4, -1.4, 0.7], "r²SCAN+rVV10": [-0.09, 1.7, -5.4, -2.3, 0.0], "optB88-vdW": [-0.25, 1.46, -2.9, -0.1, 1.8], "RPBE": [-0.17, 1.54, -3.7, -0.8, 1.2], "bonds_at_the_saddle": "C–C 2.25 Å", "log10_prefactor": 12.7}, {"step": "2 H* → H2*, with no saddle by assumption", "times": "5", "note": "Many starts of H2* fell apart as they relaxed on the learned potential PET-MAD, so the simulation lets it split and rejoin with no saddle, beside any path that has one. DFT didn't test that.", "reaction_energy_eV": {"rev-vdW-DF2": 0.68, "r²SCAN+rVV10": 0.75, "optB88-vdW": 0.67, "RPBE": 0.64}}, {"step": "H2* → H2(g)", "times": "5", "rev-vdW-DF2": [0.61, 0.61, 7.9, 9.0, 9.7], "r²SCAN+rVV10": [0.76, 0.76, 6.3, 7.6, 8.5], "optB88-vdW": [0.55, 0.55, 8.5, 9.5, 10.1], "RPBE": [0.41, 0.41, 10.0, 10.7, 11.1], "log10_prefactor": 14.3}, {"step": "Ru* → Ru(s)", "reaction_energy_eV": {"rev-vdW-DF2": -0.42, "r²SCAN+rVV10": -0.42, "optB88-vdW": -0.39, "RPBE": -0.36}}]}, {"dose": "N2H4", "sum": "3 N2H4(g) + 3 C2* → 6 HCN(g) + 3 H2(g)", "steps": [{"step": "N2H4(g) → N2H4*", "times": "3", "rev-vdW-DF2": [-2.04, 0.0, 5.2, 5.1, 5.1], "r²SCAN+rVV10": [-2.25, 0.0, 5.2, 5.1, 5.1], "optB88-vdW": [-2.0, 0.0, 5.2, 5.1, 5.1], "RPBE": [-1.19, 0.0, 5.2, 5.1, 5.1]}, {"step": "N2H4* → NH2NH* + H*", "times": "3", "rev-vdW-DF2": [-0.56, 0.68, 8.0, 8.9, 9.6], "r²SCAN+rVV10": [-0.62, 0.74, 7.3, 8.3, 9.1], "optB88-vdW": [-0.52, 0.71, 7.6, 8.6, 9.3], "RPBE": [-0.41, 0.81, 6.7, 7.8, 8.6], "bonds_at_the_saddle": "N–H 1.53 Å", "log10_prefactor": 14.9}, {"step": "NH2NH* → NH2N* + H*", "times": "3", "rev-vdW-DF2": [-0.16, 1.19, 4.0, 5.9, 7.2], "r²SCAN+rVV10": [-0.21, 1.27, 3.2, 5.2, 6.6], "optB88-vdW": [-0.12, 1.23, 3.6, 5.6, 7.0], "RPBE": [0.03, 1.08, 5.2, 6.9, 8.1], "bonds_at_the_saddle": "N–H 1.37 Å", "log10_prefactor": 16.4}, {"step": "NH2N* → NHN* + H*", "times": "3", "rev-vdW-DF2": [-0.84, 0.67, 7.5, 8.5, 9.2], "r²SCAN+rVV10": [-0.93, 0.68, 7.5, 8.4, 9.1], "optB88-vdW": [-0.81, 0.71, 7.1, 8.2, 8.9], "RPBE": [-0.81, 0.74, 6.8, 7.9, 8.7], "bonds_at_the_saddle": "N–H 1.41 Å", "log10_prefactor": 14.4}, {"step": "NHN* → NH* + N*", "times": "3", "rev-vdW-DF2": [-1.22, 0.3, 10.3, 10.8, 11.2], "r²SCAN+rVV10": [-1.31, 0.33, 10.0, 10.5, 10.9], "optB88-vdW": [-1.24, 0.29, 10.4, 10.9, 11.2], "RPBE": [-1.35, 0.3, 10.3, 10.8, 11.2], "bonds_at_the_saddle": "N–N 1.78 Å", "log10_prefactor": 13.5}, {"step": "NH* → H* + N*", "times": "3", "rev-vdW-DF2": [-0.24, 1.06, 3.2, 5.0, 6.2], "r²SCAN+rVV10": [-0.35, 1.07, 3.2, 4.9, 6.2], "optB88-vdW": [-0.27, 1.06, 3.2, 4.9, 6.2], "RPBE": [-0.24, 1.09, 2.9, 4.7, 5.9], "bonds_at_the_saddle": "N–H 1.45 Å", "log10_prefactor": 14.3}, {"step": "C2* + H* → CHC*", "times": "3", "rev-vdW-DF2": [0.01, 0.75, 5.2, 6.5, 7.5], "r²SCAN+rVV10": [0.11, 0.81, 4.5, 6.0, 7.1], "optB88-vdW": [-0.04, 0.78, 4.9, 6.3, 7.3], "RPBE": [-0.05, 0.76, 5.0, 6.4, 7.5], "bonds_at_the_saddle": "C–H 1.53 Å", "log10_prefactor": 13.1}, {"step": "CHC* → CH* + C*", "times": "3", "rev-vdW-DF2": [0.14, 1.33, -1.0, 1.4, 3.1], "r²SCAN+rVV10": [0.06, 1.33, -1.0, 1.4, 3.1], "optB88-vdW": [0.26, 1.32, -0.9, 1.5, 3.2], "RPBE": [0.22, 1.32, -0.9, 1.5, 3.2], "bonds_at_the_saddle": "C–C 2.31 Å", "log10_prefactor": 13.1}, {"step": "CH* → C* + H*", "times": "3", "values": "as above"}, {"step": "C* + N* → CN*", "times": "6", "rev-vdW-DF2": [0.02, 1.43, -2.2, 0.5, 2.4], "r²SCAN+rVV10": [0.12, 1.58, -3.7, -0.8, 1.3], "optB88-vdW": [-0.02, 1.38, -1.6, 1.0, 2.8], "RPBE": [0.02, 1.41, -1.9, 0.7, 2.5], "bonds_at_the_saddle": "C–N 2.04 Å", "log10_prefactor": 13.1}, {"step": "CN* + H* → HCN*", "times": "6", "rev-vdW-DF2": [0.41, 0.75, 5.1, 6.5, 7.5], "r²SCAN+rVV10": [0.48, 0.79, 4.7, 6.2, 7.2], "optB88-vdW": [0.4, 0.78, 4.8, 6.2, 7.2], "RPBE": [0.46, 0.76, 5.0, 6.4, 7.4], "bonds_at_the_saddle": "C–H 1.50 Å", "log10_prefactor": 13.1}, {"step": "HCN* → HCN(g)", "times": "6", "rev-vdW-DF2": [2.68, 2.68, -11.1, -6.2, -2.7], "r²SCAN+rVV10": [2.94, 2.94, -13.8, -8.4, -4.7], "optB88-vdW": [2.5, 2.5, -9.2, -4.6, -1.4], "RPBE": [1.76, 1.76, -1.3, 1.9, 4.2], "log10_prefactor": 17.4}, {"step": "2 H* → H2*, with no saddle by assumption", "times": "3", "values": "as above"}, {"step": "H2* → H2(g)", "times": "3", "values": "as above"}]}]}, "competing_reactions": {"fastest_steps_of_each_reactant_and_ligand": {"Ru(dmbd)(CO)3*": [{"step": "Ru(dmbd)(CO)3* → Ru(dmbd)(CO)2* + CO*", "values": "as above"}, {"step": "Ru(dmbd)(CO)3* → Ru(CH3C(CH2)C(CH2)CH2)(CO)3* + H*", "rev-vdW-DF2": [-0.22, 0.42, 9.3, 9.9, 10.3], "r²SCAN+rVV10": [-0.27, 0.39, 9.6, 10.1, 10.4], "optB88-vdW": [-0.06, 0.55, 7.9, 8.7, 9.2], "RPBE": [0.19, 0.64, 6.9, 7.9, 8.6], "bonds_at_the_saddle": "C–H 1.47 Å", "log10_prefactor": 13.5}, {"step": "Ru(dmbd)(CO)3* → Ru(CH3C(CH)C(CH2)CH3)(CO)3* + H*", "rev-vdW-DF2": [-0.71, 0.59, 8.2, 9.1, 9.8], "r²SCAN+rVV10": [-0.71, 0.62, 8.0, 8.9, 9.6], "optB88-vdW": [-0.64, 0.63, 7.9, 8.8, 9.5], "RPBE": [-0.88, 0.6, 8.2, 9.1, 9.7], "bonds_at_the_saddle": "C–H 1.69 Å", "log10_prefactor": 14.4}, {"step": "Ru(dmbd)(CO)3* → Ru(dmbd)(CO)3(g)", "rev-vdW-DF2": [4.85, 4.85, -32.1, -23.0, -16.7], "r²SCAN+rVV10": [5.6, 5.6, -40.0, -29.6, -22.3], "optB88-vdW": [4.67, 4.67, -30.2, -21.5, -15.4], "RPBE": [1.89, 1.89, -0.5, 3.0, 5.5], "log10_prefactor": 19.6}], "N2H4*": [{"step": "N2H4* → 2 NH2*", "rev-vdW-DF2": [-2.42, 0.3, 10.9, 11.3, 11.7], "r²SCAN+rVV10": [-2.54, 0.39, 9.9, 10.6, 11.0], "optB88-vdW": [-2.46, 0.26, 11.3, 11.7, 12.0], "RPBE": [-2.49, 0.27, 11.2, 11.6, 11.9], "bonds_at_the_saddle": "N–N 1.81 Å", "log10_prefactor": 14.0}, {"step": "N2H4* → NH2NH* + H*", "values": "as above"}, {"step": "N2H4* → N2H4(g)", "rev-vdW-DF2": [2.04, 2.04, -4.1, -0.5, 2.0], "r²SCAN+rVV10": [2.25, 2.25, -6.2, -2.2, 0.5], "optB88-vdW": [2.0, 2.0, -3.6, -0.1, 2.4], "RPBE": [1.19, 1.19, 5.0, 7.0, 8.4], "log10_prefactor": 17.5}], "dmbd*": [{"step": "dmbd* → CH3C(CH2)C(CH2)CH2* + H*", "rev-vdW-DF2": [-0.21, 0.55, 8.1, 8.9, 9.5], "r²SCAN+rVV10": [-0.3, 0.54, 8.2, 9.0, 9.5], "optB88-vdW": [-0.1, 0.65, 7.1, 8.0, 8.7], "RPBE": [0.02, 0.72, 6.3, 7.4, 8.2], "bonds_at_the_saddle": "C–H 1.47 Å", "log10_prefactor": 13.7}, {"step": "dmbd* → CH3C(CH)C(CH2)CH3* + H*", "rev-vdW-DF2": [0.17, 0.86, 5.5, 6.8, 7.8], "r²SCAN+rVV10": [0.1, 0.91, 4.9, 6.4, 7.4], "optB88-vdW": [0.36, 0.9, 5.0, 6.4, 7.5], "RPBE": [0.52, 0.88, 5.3, 6.7, 7.7], "bonds_at_the_saddle": "C–H 1.75 Å", "log10_prefactor": 14.4}, {"step": "dmbd* → dmbd(g)", "rev-vdW-DF2": [3.17, 3.17, -15.5, -9.7, -5.7], "r²SCAN+rVV10": [3.59, 3.59, -20.0, -13.4, -8.8], "optB88-vdW": [3.1, 3.1, -14.8, -9.1, -5.1], "RPBE": [1.66, 1.66, 0.5, 3.5, 5.6], "log10_prefactor": 18.2}], "CO*": [{"step": "CO* → C* + O*", "rev-vdW-DF2": [-0.33, 0.89, 3.5, 5.1, 6.2], "r²SCAN+rVV10": [-0.4, 0.94, 3.0, 4.7, 5.9], "optB88-vdW": [-0.28, 0.9, 3.3, 5.0, 6.1], "RPBE": [-0.35, 0.93, 3.1, 4.8, 6.0], "bonds_at_the_saddle": "C–O 1.93 Å", "log10_prefactor": 13.0}, {"step": "CO* → CO(g)", "values": "as above"}]}, "the_precursor_alone": {"about": "One dose and purge of the precursor on the clean face at 400 °C, in rev-vdW-DF2's simulation.", "gases_given_off_less_taken_up_per_nm2": {"H2(g)": 15, "CO(g)": 9.8, "Ru(dmbd)(CO)3(g)": -3.3, "dmbd(g)": 0.33, "CO2(g)": 0.026}, "left_on_each_nm2": {"C2*": 8.9}, "one_of_its_routes": "Ru(dmbd)(CO)3(g) → Ru(s) + 3 CO(g) + 5 H2(g) + 3 C2*", "steps": [{"step": "Ru(dmbd)(CO)3(g) → Ru(dmbd)(CO)3*", "values": "as above"}, {"step": "Ru(dmbd)(CO)3* → Ru(dmbd)(CO)2* + CO*", "values": "as above"}, {"step": "Ru(dmbd)(CO)2* → Ru(dmbd)(CO)* + CO*", "values": "as above"}, {"step": "Ru(dmbd)(CO)* → Ru(dmbd)* + CO*", "values": "as above"}, {"step": "Ru(dmbd)* → Ru(CH3C(CH2)C(CH2)CH2)* + H*", "values": "as above"}, {"step": "Ru(CH3C(CH2)C(CH2)CH2)* → Ru* + CH3C(CH2)C(CH2)CH2*", "values": "as above"}, {"step": "CH3C(CH2)C(CH2)CH2* → CH3C(CH)C(CH2)CH2* + H*", "values": "as above"}, {"step": "CH3C(CH)C(CH2)CH2* → CH3C(C)C(CH2)CH2* + H*", "values": "as above"}, {"step": "CH3C(C)C(CH2)CH2* → CH3C(C)C(CH)CH2* + H*", "values": "as above"}, {"step": "CH3C(C)C(CH)CH2* → CH3C(C)C(C)CH2* + H*", "values": "as above"}, {"step": "CH3C(C)C(C)CH2* → CH2C(C)C(C)CH2* + H*", "values": "as above"}, {"step": "CH2C(C)C(C)CH2* → 2 CH2CC*", "values": "as above"}, {"step": "CH2CC* → CHCC* + H*", "times": "2", "values": "as above"}, {"step": "CHCC* → C2* + CH*", "times": "2", "values": "as above"}, {"step": "CO* → CO(g)", "times": "3", "values": "as above"}, {"step": "CH* → C* + H*", "times": "2", "values": "as above"}, {"step": "2 C* → C2*", "values": "as above"}, {"step": "2 H* → H2*, with no saddle by assumption", "times": "5", "values": "as above"}, {"step": "H2* → H2(g)", "times": "5", "values": "as above"}, {"step": "Ru* → Ru(s)", "values": "as above"}]}, "by_thermodynamics": {"about": "Each reactant's most favourable overall reaction by itself or with the film, whatever its rate, among the calculated solids and this network's gases, by rev-vdW-DF2's free energy at 300 °C.", "Ru(dmbd)(CO)3": {"reaction": "Ru(dmbd)(CO)3(g) → Ru(s) + 5 C(s) + 3/2 CO2(g) + 5/2 CH4(g)", "electronic energy, and free energy at 200, 300 and 400 °C with each gas at 1 bar, in eV": {"rev-vdW-DF2": [-3.3, -4.96, -5.27, -5.58], "r²SCAN+rVV10": [-3.36, -5.02, -5.33, -5.63], "optB88-vdW": [-3.24, -4.9, -5.21, -5.51], "RPBE": [-2.76, -4.42, -4.73, -5.03]}, "agreement": "The functionals agree on the sign at 300 °C, where they differ by up to 0.60 eV, or 12% of its mean size."}, "N2H4": {"reaction": "N2H4(g) → 2 H2(g) + N2(g)", "electronic energy, and free energy at 200, 300 and 400 °C with each gas at 1 bar, in eV": {"rev-vdW-DF2": [-0.21, -1.88, -2.13, -2.38], "r²SCAN+rVV10": [-0.06, -1.73, -1.98, -2.23], "optB88-vdW": [-0.34, -2.0, -2.25, -2.51], "RPBE": [-0.4, -2.07, -2.32, -2.57]}, "agreement": "The functionals agree on the sign at 300 °C, where they differ by up to 0.34 eV, or 16% of its mean size."}}, "decomposition_in_the_gas": {"method": "Single points in Gaussian bases in our DFT code, on PBE0-D3(BJ) structures, for the single steps that a search with the learned potential OrbMol-v2 found likeliest. Saddles have transition-state theory's rates, and bonds that break without one a ceiling, from rejoining at every collision. The rates are for 10 Pa of the vapour in 100 Pa of N2, and are forward ones alone, so less is lost where the products rejoin. Surfaces, chains and routes of several steps aren't counted, and can be far faster. Against 5 measured rates of silanes' and aluminium alkyls' eliminations at high pressure, the rates were off by a mean factor of 18.1 in ωB97M-V, 19.8 in PBE0-D3(BJ) and 86.0 in r²SCAN-D4. As free-energy barriers, in ωB97M-V, 8 differences between them of over 0.2 eV (0.68 on average) were 29% off, and 100% had the right sign. So ωB97M-V missed our pass mark (tenfold, with differences under 50% off and 85% right in sign). No transition metal's rate was checked, nor the slowing at low pressure. These rates aren't in the simulation.", "Ru(dmbd)(CO)3": {"fastest_at_400_°C": "Ru(dmbd)(CO)3 → Ru(dmbd)(CO)2 + CO", "log10 of a ceiling on the calculated channels' forward rate per second at 200, 300 and 400 °C": {"ωB97M-V": [0.7, 3.8, 5.8], "PBE0-D3(BJ)": [-1.4, 2.1, 4.5], "r²SCAN-D4": [-1.9, 1.7, 4.2], "ωB97M(2)": [-1.0, 2.4, 4.8], "CCSD(T)": [0.2, 3.4, 5.5]}}, "N2H4": {"fastest_at_400_°C": "N2H4 → 2 NH2", "doubts": ["The total lacks N2H4 → NHNH + H2, which has no rate but may be faster."], "log10 of a ceiling on the calculated channels' forward rate per second at 200, 300 and 400 °C": {"ωB97M-V": [-16.7, -11.6, -8.0], "PBE0-D3(BJ)": [-16.1, -11.1, -7.6], "r²SCAN-D4": [-13.5, -9.0, -5.9], "ωB97M(2)": [-16.8, -11.7, -8.1], "CCSD(T)": [-15.6, -10.7, -7.3]}}}}, "simulated_growth": {"about": "Simulated every 25 °C. Growth is the metal's atoms a nm² in the last cycle, and counts from 0.15. It's unlimited, as in chemical vapour deposition, if it's over 30 or if a dose of the precursor by itself still deposits over a quarter as much after 200 to 1,900 s of it, on the shared steps, which lack any traps or routes that this cycle's add. That deposit may then still be changing, by tenfold or more. What one reactant deposits otherwise is named at about that share, and etching is a net loss of the metal. Such rates assume an endless supply of gas. Self-limited growth needn't be saturated, since the cycle may clear the residues that stop a reactant by itself. A window is where growth is self-limited, the metal's share of the deposit is within 9 at.% of the film's, the precursor doesn't go on depositing with its residues, and no foreign solid is named. One is named only if it's favoured at the end of every dose (in unlimited growth, of the precursor's), among the elements and the incomplete set of compounds, nearly all binary, that were calculated. The face also has to hold over one atom a nm² of each of its foreign elements, even if only in whole ligands, so a solid may be favoured within a window too. Of several, the one that gains most for each of its atoms is named, though another may be more stable. All four functionals put every checked deposition from a halide, a carbonyl or RuO4 too far uphill, by about half of its enthalpy's mean size, so a lack of growth, or etching, may be false even where they agree.", "doubt": "In the model all sites are alike, and each fragment and top has the best place that was found, so on this face every site can act as the step's edge, and the terraces have no paths of their own. As the precursor lands, a ligand already lets go of much of its hold on the metal, so its binding includes that, and its first barriers aren't those of the whole molecule. Whether a search finds such a form is partly chance, and can make similar precursors' binding differ by over 2 eV. The precursor's carbon has no sink in the model's main runs, so any that stays shuts the face, and limits the growth by assumption. A lack of deposition by the precursor alone, or a window's upper end, is therefore no sign that it's stable. In the other limit, if its carbon can also become graphite with no barrier, which may be too easy, the precursor alone first goes on depositing at 200 °C in rev-vdW-DF2. Only bare C atoms and chains become graphite, so any other fragments can jam the face, and delay that by over 100 K. ", "rev-vdW-DF2": {"outcomes": {"50 to 375 °C": "no growth of Ru, with solid C favoured", "400 °C": "self-limited growth, with solid C favoured", "425 to 650 °C": "self-limited growth"}, "°C": [100, 150, 200, 250, 300, 350, 400], "Ru in a cycle": [0, 0, 0, 0, 0.022, 0.096, 0.23], "Ru from the precursor alone, with no sink for its carbon": [0, 0, 0, 0, 0, 0, 0], "Ru from the precursor alone, if its residues can form solids, and its carbon graphite, with no barrier": [0, 0, 1.8, 4.0, 19, 190, 1700], "C left in broken ligands by its first dose": [18, 18, 18, 18, 18, 18, 18], "at_375_°C_where_the_cycles_give_no_growth": {"left_on_each_nm2": {"C2*": 8.6, "N*": 0.77}, "most_limiting_step": "CHC* → CH* + C*, in the dose and purge of N2H4. Its barrier on the bare face is 1.33 eV. Made ten times faster both ways, it raises the growth a few cycles later from 0.14 to 1.4, the most of 57 tried that pile up no residue. Over the last 20 of 200 more cycles the mean growth is 1.4 with that haste, and 0.14 without."}}, "r²SCAN+rVV10": {"outcomes": {"50 to 350 °C": "no growth of Ru, with solid C favoured", "375 to 425 °C": "self-limited growth, with solid C favoured", "450 to 650 °C": "self-limited growth"}, "°C": [100, 150, 200, 250, 300, 350, 400], "Ru in a cycle": [0, 0, 0, 0, 0.024, 0.098, 0.28], "Ru from the precursor alone, with no sink for its carbon": [0, 0, 0, 0, 0, 0, 0], "Ru from the precursor alone, if its residues can form solids, and its carbon graphite, with no barrier": [0, 0, 0.012, 4.7, 7.0, 30, 240], "still_changing_in_the_last_cycle": "75 °C", "earlier_cycles_that_did_grow_where_the_last_doesn't,_if_ten_or_more": {"75 °C": 69}, "C left in broken ligands by its first dose": [9.9, 18, 18, 18, 18, 18, 18], "at_350_°C_where_the_cycles_give_no_growth": {"left_on_each_nm2": {"C2*": 8.7, "N*": 1.9}, "most_limiting_step": "NHN* → N2* + H*, in the dose and purge of N2H4. Its barrier on the bare face is 1.10 eV. Made ten times faster both ways, it raises the growth a few cycles later from 0.098 to 0.28, the most of 47 tried that pile up no residue. Over the last 20 of 200 more cycles the mean growth is 0.28 with that haste, and 0.098 without."}}, "optB88-vdW": {"outcomes": {"50 °C": "self-limited growth, with solid C favoured", "75 to 300 °C": "no growth of Ru, with solid C favoured", "325 to 400 °C": "self-limited growth, with solid C favoured", "425 to 650 °C": "self-limited growth"}, "°C": [100, 150, 200, 250, 300, 350, 400], "Ru in a cycle": [0, 0, 0, 0.012, 0.12, 0.43, 0.9], "Ru from the precursor alone, with no sink for its carbon": [0, 0, 0, 0, 0, 0, 0], "Ru from the precursor alone, if its residues can form solids, and its carbon graphite, with no barrier": [0, 0, 2.0, 4.2, 17, 170, 1500], "still_changing_in_the_last_cycle": "50 °C", "earlier_cycles_that_did_grow_where_the_last_doesn't,_if_ten_or_more": {"75 °C": 12}, "C left in broken ligands by its first dose": [11, 18, 17, 17, 18, 18, 18]}, "RPBE": {"outcomes": {"50 °C": "no growth of Ru, with solid C favoured", "75 °C": "no growth of Ru", "100 to 350 °C": "no growth of Ru, with solid C favoured", "375 °C": "no growth of Ru", "400 to 650 °C": "self-limited growth"}, "°C": [100, 150, 200, 250, 300, 350, 400], "Ru in a cycle": [0, 0, 0, 0, 0, 0, 0.21], "Ru from the precursor alone, with no sink for its carbon": [0, 0, 0, 0, 0, 0, 0], "Ru from the precursor alone, if its residues can form solids, and its carbon graphite, with no barrier": [0, 0, 3.1, 7.4, 66, 980, 3900], "still_changing_in_the_last_cycle": "50 °C", "earlier_cycles_that_did_grow_where_the_last_doesn't,_if_ten_or_more": {"50 °C": 87, "75 °C": 11}, "C left in broken ligands by its first dose": [14, 17, 17, 17, 17, 16, 13], "at_375_°C_where_the_cycles_give_no_growth": {"left_on_each_nm2": {"C2*": 5.8, "N*": 1.1, "Ru*": 0.057}, "most_limiting_step": "C2* → 2 C*, in the dose and purge of N2H4. Its barrier on the bare face is 1.71 eV. Made ten times faster both ways, it raises the growth a few cycles later from 0.055 to 0.51, the most of 51 tried that pile up no residue. Over the last 20 of 200 more cycles the mean growth is 0.51 with that haste, and 0.055 without."}}, "rev-vdW-DF2, if every adsorbate crowds every other": {"50 to 450 °C": "no growth of Ru, with solid C favoured", "475 °C": "self-limited growth, with solid C favoured", "500 to 650 °C": "self-limited growth"}}, "one_simulated_cycle": {"about": "Cycle 4 of rev-vdW-DF2's simulation at 400 °C, on each nm². Only the largest amounts are given.", "doses": [{"dose": "Ru(dmbd)(CO)3", "gases_given_off_less_taken_up": {"H2(g)": 1.1, "CO(g)": 0.71, "Ru(dmbd)(CO)3(g)": -0.23, "N2(g)": 0.063, "dmbd(g)": 0.021}, "left_after_its_purge": {"C2*": 8.9, "N*": 0.55}}, {"dose": "N2H4", "gases_given_off_less_taken_up": {"H2(g)": 36000000, "N2H4(g)": -18000000, "N2(g)": 18000000, "NH3(g)": 95000, "HCN(g)": 0.99, "C2H4(g)": 0.14, "NHNH(g)": 0.051}, "left_after_its_purge": {"C2*": 8.3, "N*": 0.68}}]}, "simulated_window_up_to_400_°C": {"rev-vdW-DF2": "none", "r²SCAN+rVV10": "none", "optB88-vdW": "none", "RPBE": "400 °C", "agreement": "The functionals disagree on whether there is one.", "rev-vdW-DF2, if every adsorbate crowds every other": "none", "what the precursor's own deposition leaves of each window if its carbon can also become graphite with no barrier": {"RPBE": "none"}, "self-limited growth, without the window's other conditions": {"rev-vdW-DF2": "400 °C", "r²SCAN+rVV10": "375 to 400 °C", "optB88-vdW": "50 and 325 to 400 °C", "RPBE": "400 °C"}}}